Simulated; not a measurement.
{"formula": "RbMo(SO4)2", "space_group": "P-3", "property": "magnetic ground state among collinear orders", "method": {"name": "r²SCAN+U (U = 2.7 eV on Mo)", "program": "our DFT code", "known_error": "On oxides and halides with a U in our tests, it told rightly whether a magnet has a net moment or is an antiferromagnet in 158 of 184, missed measured ordered moments by 0.3 μB on average, and gave an order to 10 of 11 that really have none. Its competing phases and elements may have used any of our builds. Put on one zero, their energies agreed within 0.13 meV per atom in nine of ten, but about one magnetic run in fifty ended in another state."}, "notes": ["The moments are spins alone, and a site's is that within a sphere whose radius is about 0.4 of its atom's shortest bond. That holds only a third to three quarters of a 4d or 5d ion's spin.", "The gap in r²SCAN+U may be too narrow, but a U on Mo or W can also open a gap in a crystal that is really a metal."], "caution": "Some of these results are doubtful; see the notes after them.", "values": {"magnetic_order": "ferromagnetic", "kind_of_order_is_decided_in_this_method": false, "net_moment_μB_per_formula_unit": 3.0, "magnetisation_T": 0.2, "site_moments_μB": {"Mo": 1.8}, "list_of_orders": [{"order": "spins opposed in none of the Mo–Mo pairs at 4.92 Å and all at 8.48 Å", "energy_meV_per_magnetic_atom": 0.0}, {"order": "parallel spins", "energy_meV_per_magnetic_atom": 0}, {"order": "spins opposed in 2/3 of the Mo–Mo pairs at 4.92 Å and half at 8.48 Å", "energy_meV_per_magnetic_atom": 1.7}, {"order": "spins opposed in 2/3 of the Mo–Mo pairs at 4.92 Å and all at 8.48 Å", "energy_meV_per_magnetic_atom": 1.7}]}, "structure": {"cell": {"a": 4.916, "c": 8.477}, "sites": [["Rb", "1a", 0, 0, 0], ["Mo", "1b", 0, 0, 0.5], ["S", "2d", "1/3", "2/3", 0.2878], ["O", "2d", "1/3", "2/3", 0.1168], ["O", "6g", 0.0636, 0.3686, 0.3476]], "relaxed_in": "r²SCAN+U (U = 2.7 eV on Mo)", "starting_structure": "a calculated one from the Alexandria database"}, "ground_state": {"method": "r²SCAN+U", "program": "our DFT code", "energy_above_hull_meV_per_atom": 0}, "repeats": [{"of": "relaxation and ground state", "report": ["VASP relaxed RbMo(SO₄)₂ again in r²SCAN+U, from our DFT code's structure but with its own starting spins, with VASP's own PAW files. Our DFT code's values are in brackets.", "It has space group P-3, with a = 4.923 Å (4.916 Å), c = 8.475 Å (8.477 Å), and no atom shifted by more than 0.011 Å within the cell.", "Formation energy: −1.810 eV per atom (−1.865).", "Volume: 14.82 Å³ per atom (14.78).", "Gap: 3.89 eV (4.34).", "Net moment: 3.00 μB per formula unit (3.00).", "Largest site moment: 1.82 μB (1.80).", "VASP's U acts within its atomic spheres, on other orbitals than our DFT code's, so the codes differ more than they would without a U. VASP's fitted energies for Mo and O were matched to our DFT code's results, so the formation energies agree partly by construction.", "Magnetism: undecided, since the lowest states are too close to rank with confidence. One has opposed spins and no net moment, and the results here are for another, which is ferromagnetic, with a net moment of 3.00 μB per formula unit (μ₀M = 0.197 T). The moments within atomic spheres, whose radii are about 0.4 of each atom's shortest bond and so grow with it, are Mo 1.82 μB.", "This is the lowest state found from six collinear starts. On the structure relaxed from parallel spins, rougher runs with fewer k-points give the states these energies in meV per Mo, by the share of Mo–Mo pairs that are opposed: 2/3 at 4.92 Å and all at 8.48 Å, −0.3; parallel, 0; none at 4.92 Å and all at 8.48 Å, +1.4; 1/3 at 4.92 Å and all at 8.48 Å, +2.5. With the full k-points, and relaxed only where that promised a gain, the best other state lies 1.8 meV per Mo higher. The list leaves out further states, from +6.3 up."], "run_times": {"this_calculation": ["VASP, r²SCAN+U single point, 5 runs (light settings): from 50 s (12 atoms, 36 k-points) to 5.8 min (24 atoms, 32 k-points, spin-polarised) on 4 vCPUs (Intel Xeon), summing to 13 min.", "VASP, r²SCAN+U single point, 7 runs (spin-polarised): from 2.5 min (12 atoms, 144 k-points) to 21 min (24 atoms, 54 k-points) on 16 vCPUs, summing to 60 min.", "The learned potential PET-OMat, finite-difference Hessian to precondition DFT's relaxation (12 atoms): 10 s on 4 vCPUs (Intel Xeon).", "VASP, r²SCAN+U relaxation (12 atoms, 36 k-points, spin-polarised, 3 steps): 2.0 min on 16 vCPUs (AMD EPYC).", "VASP, r²SCAN+U single point with band energies (12 atoms, 144 k-points, bands at 200 k-points, spin-polarised): 9.2 min on 16 vCPUs (Intel Xeon).", "Together these used 20 vCPU-hours."]}}], "notes_on_the_results": {"notes": ["By their coarse meshes of k-points, the list's energies can be several meV off.", "The magnetic order is undecided, since the lowest states are too close to rank with confidence. One of them has opposed spins and no net moment, and the values are for another.", "This is the lowest state found from six collinear starts. The list's distances and energies, per Mo, are from rougher runs with fewer k-points, on the structure relaxed from parallel spins. With the full k-points, and relaxed only where that promised a gain, the best other state lies within 0.1 meV per Mo of it. The list leaves out further states, from +1.7 up."]}}